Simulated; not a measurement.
{"formula": "Zn2PdO4", "space_group": "Imma", "property": "effective masses", "method": {"name": "r²SCAN without spin–orbit coupling or phonons, as the bare bands' conductivity masses, averaged over each edge's carriers at 300 K", "program": "The DFT code and BoltzTraP2 26.3.1"}, "notes": ["A carrier's mass is the harmonic mean over directions.", "The distance to the next band is the least at one k-point, among the states within 0.1 eV of the edge.", "Coordinates of k are in the reciprocal axes of the conventional cell.", "The remaining notes are on the crystal's structure and ground state.", "The gap of an oxide of Zn, Cd, In or tetravalent Sn in r²SCAN is often half the real one."], "caution": "Some of these results are doubtful; see the notes after them.", "structure": {"cell": {"a": 5.881, "b": 6.044, "c": 8.653}, "sites": [["Zn", "4c", 0.25, 0.25, 0.25], ["Zn", "4e", 0, 0.25, 0.6475], ["Pd", "4a", 0, 0, 0], ["O", "8h", 0, 0.0176, 0.2315], ["O", "8i", 0.2284, 0.25, -0.0008]], "relaxed_in": "r²SCAN", "starting_structure": "a guess, made by putting other elements into another crystal's structure, and relaxing or resizing it with learned potentials"}, "values": {"electron_mass_mₑ": 0.49, "electron_masses_by_direction_mₑ": {"along c": 0.43, "along a": 0.46, "along b": 0.61}, "electron_density_of_states_mass_mₑ": 0.5, "effective_density_of_conduction_states_at_300_K_per_cm3": 8.8e+18, "conduction_bottom_at": "zone-boundary point k = (0, 0, 1)", "distance_to_the_next_conduction_band_eV": 0.76, "hole_mass_mₑ": 1.5, "hole_masses_by_direction_mₑ": {"along a": 0.79, "along c": 2.6, "along b": 3.5}, "hole_density_of_states_mass_mₑ": 1.9, "effective_density_of_valence_states_at_300_K_per_cm3": 6.4e+19, "valence_top_at": "Γ", "distance_to_the_next_valence_band_eV": 0.26}, "ground_state": {"method": "r²SCAN", "program": "dft", "energy_above_hull_meV_per_atom": 19, "magnetic_order": "none"}, "notes_on_the_results": {"notes": ["The gap of these bands, 0.24 eV, is well under HSE06's with spin–orbit coupling, 1.53, so their edges may be other states than the real ones, or have other shapes.", "The remaining notes are on the crystal's structure and ground state.", "The crystal lies 19 meV per atom above another structure of this formula, one from Alexandria in space group P4_122."], "on_the_method": {"known_error": "These bands' gap is far from HSE06's, which our tests don't cover, and a light band's mass can then be off by a factor of two or more."}}, "run_times": {"this_property": ["r²SCAN single point with band energies (14 atoms, 144 k-points, bands at 64 k-points): 15 s on 4 vCPUs (AMD EPYC).", "r²SCAN single point with band energies, 5 runs (14 atoms, 144 k-points): from 8 s (bands at 114 k-points) to 15 s (bands at 320 k-points) on 16 vCPUs (AMD EPYC), summing to 60 s.", "BoltzTraP2, band interpolation and Boltzmann transport (14 atoms, 4 bands, 676 irreducible k-points): 28 s on 4 vCPUs (Intel Xeon).", "Together these used 19 vCPU-minutes."]}}